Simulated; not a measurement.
{"title": "Diffusion of Ga through Zr, by vacancies", "series": ["Ga in elemental metals, on the host's site", "Guests in Zr, on the host's site"], "method": "Plane-wave PAW DFT in our DFT code, in a neutral periodic cell of the ideal crystal, of fixed size, at 0 K, with no zero-point energy or spin–orbit coupling. The learned potential PET-MAD-S 1.6 proposed starting structures, and gives none of the values. r²SCAN relaxed them with quicker settings: a 2×2×2 k-mesh, a smearing of 0.2 eV, coarser grids, larger cores for a host's late metals, and plane waves that fade out around 390 eV. r²SCAN's energies are single points at those structures, on a 5×5×4 mesh (interpolated from a coarser one) with that cutoff at 390 eV and a search for lower electronic and magnetic states, and are extrapolated from a smearing of 0.1 eV to none. PBEsol, RPBE and optB86b-vdW gave single points on the coarse mesh, with spin only where r²SCAN has moments and with those structures stretched to each one's own lattice, and take r²SCAN's correction for the mesh.", "search": "The potential found 7 forms and tried 41 paths between them. r²SCAN then made 8 relaxations, screened the saddles that could matter by single points, and made 4 climbing-image elastic bands, from bent starts. No saddle's vibrations were calculated. The search allows one vacancy, within 5.8 Å of the guest, and at most one host atom on a wrong site, so it leaves out clusters of vacancies. This is diffusion through the perfect lattice, while in a real film grain boundaries are often much faster.", "definitions": "The migration barrier is the highest saddle of the lowest path found on which the guest can travel without end, over the defect's lowest form. The pair has to travel as a whole, so the vacancy must also get round the guest, or leave it and come back. A binding energy is positive where the two attract. The activation energies are the highest saddle over the lone guest on its site, with and without the cost of making the vacancy, and hold at low temperature while few guests are paired. But where a vacancy costs less than the binding energy, most guests on these sites are paired in equilibrium, so the one with equilibrium vacancies counts from the pair, and equals the migration barrier. Clusters aren't allowed for. A guest that prefers another sort of site has to pay that difference too. A removed host atom joins the host. A relaxation volume is by how much the defect would swell the crystal at a fixed shape (which the bulk modulus also assumes), and directions are on the conventional cell's three axes.", "known_errors": "Against measurements, the main method's activation energies were 7% off on average (0.23 eV, and at worst 32% too low, for Pt in Pt) for self-diffusion in 9 metals, and 6% off on average (0.22 eV, and at worst 17% too high, for Al in Zr) for 14 solutes in Ni, W, Ti and Zr. Differences between guests in one host were off by 0.28 eV, which is 74% of their mean size, and 10 of the 11 over 0.3 eV had the right sign. That misses our mark for the differences. The barrier wasn't checked apart from the other terms. In tests, a final mesh 1.6 times as dense moved 9 barriers by 0.01 eV on average (0.4% of their size, and 0.03 eV at most), and 21 vacancies' formation energies by 0.03 eV on average (1.4% of their size, and 0.13 eV at most). Cells of twice the size moved 14 barriers by 0.09 eV on average (3.0% of their size, and 0.39 eV at most), and 12 vacancies' formation energies by 0.07 eV on average (2.3% of their size, and 0.29 eV at most). VASP in our DFT code's place moved 7 barriers by 0.01 eV on average (0.3% of their size, and 0.02 eV at most), and 4 vacancies' formation energies by 0.01 eV on average (0.3% of their size, and 0.02 eV at most). The search can miss a lower path or form. Of 53 routes that a test searched again, twice as hard and with other potentials, 4 ended with a saddle or a resting form over 0.1 eV lower, and 2 with one that much higher, by up to 23% of the barrier. Binding energies are less sure in proportion. The denser mesh moved 7 of them by 0.03 eV on average (9% of their size, and 0.06 eV at most), and the larger cells moved 10 by 0.04 eV (10%, and 0.14 eV at most).", "host": {"name": "Zr", "structure": "hexagonal close-packed", "space_group": "P6_3/mmc (194)", "r²SCAN lattice constants, Å": [3.245, 3.245, 5.155], "r²SCAN bulk modulus, GPa": 95, "supercell": "96 sites, at least 12.98 Å from their images"}, "values": {"migration barrier, eV": {"r²SCAN": 0.95, "PBEsol": 0.96, "RPBE": 0.81, "optB86b-vdW": 0.89}, "vacancy's formation energy, eV": {"r²SCAN": 2.29, "PBEsol": 2.18, "RPBE": 2.05, "optB86b-vdW": 2.17}, "activation energy with equilibrium vacancies, eV": {"r²SCAN": 3.19, "PBEsol": 3.1, "RPBE": 2.83, "optB86b-vdW": 3.02}, "binding energy of the lowest pair, eV": {"r²SCAN": 0.05, "PBEsol": 0.03, "RPBE": 0.03, "optB86b-vdW": 0.04}, "activation energy at a fixed concentration of vacancies, eV": {"r²SCAN": 0.9, "PBEsol": 0.92, "RPBE": 0.78, "optB86b-vdW": 0.85}, "r²SCAN binding energy of a pair 5.59 Å apart, partly with the quicker settings, eV": -0.1, "the path's highest hop that moves the guest": {"in which": "the guest moves 3.39 Å", "its top over the lowest pair, eV": {"r²SCAN": 0.95, "PBEsol": 0.96, "RPBE": 0.81, "optB86b-vdW": 0.89}}, "directions": "That barrier is for travel within the (0 0 1) plane or any equivalent. A vacancy that goes further than 5.8 Å from the guest wasn't tried, and might open more directions at that barrier.", "migration barrier in all three dimensions (an upper bound), eV": {"r²SCAN": 1.1, "PBEsol": 1.06, "RPBE": 0.91, "optB86b-vdW": 0.98}, "agreement": "r²SCAN, PBEsol, RPBE and optB86b-vdW put the migration barrier from 0.81 to 0.96 eV, a spread of 16% of r²SCAN's value."}, "rates": {"about": "Each is log₁₀ of a rate in s⁻¹, as ν exp(−E/kT) with that functional's energy. ν is 2.3 THz, the frequency in a sine-shaped well of the limiting hop's r²SCAN height, length and mass. That leaves out the entropy and the number of equivalent hops, which can add two or more decades, and an error of 0.1 eV is 0.75 decades at 400 °C.", "one pair's passages over the highest saddle": {"100 °C": {"r²SCAN": -0.4, "PBEsol": -0.6, "RPBE": 1.4, "optB86b-vdW": 0.3}, "400 °C": {"r²SCAN": 5.3, "PBEsol": 5.2, "RPBE": 6.3, "optB86b-vdW": 5.7}, "800 °C": {"r²SCAN": 7.9, "PBEsol": 7.9, "RPBE": 8.5, "optB86b-vdW": 8.2}}, "one guest atom's, with equilibrium vacancies": {"100 °C": {"r²SCAN": -30.8, "PBEsol": -29.5, "RPBE": -25.9, "optB86b-vdW": -28.4}, "400 °C": {"r²SCAN": -11.5, "PBEsol": -10.8, "RPBE": -8.8, "optB86b-vdW": -10.2}, "800 °C": {"r²SCAN": -2.6, "PBEsol": -2.2, "RPBE": -0.9, "optB86b-vdW": -1.8}}}, "the lowest form, in r²SCAN": {"form": "The guest is on a site of Zr, 0.05 Å from its centre. Empty site: Zr (3.2 Å from the guest).", "guest's nearest atoms' distances, Å": {"Zr": [3.04, 3.06, 3.06, 3.08, 3.08, 3.12, 3.12, 3.15, 3.16, 3.22, 3.22]}, "guest's moment, μB": 0.0, "relaxation volume, Å³": -20.9, "atoms around the guest (x y z from it, Å)": "Zr 1.61 -0.93 -2.40; Zr -1.39 -1.00 2.53; Zr 0.17 1.71 2.53; Zr -1.55 -0.92 -2.50; Zr 0.03 1.80 -2.50; Zr 1.52 -2.72 0.15; Zr 3.11 0.05 0.15; Zr -3.15 0.01 0.06; Zr -1.59 2.73 0.06; Zr -1.57 -2.81 0.01; Zr 1.65 2.77 0.01"}, "the highest saddle, in r²SCAN": {"on a hop in which": "the guest moves 3.39 Å", "guest's nearest atoms' distances, Å": {"Zr": [2.8, 2.92, 2.92, 2.97, 3.33, 3.33, 3.33, 3.33]}, "guest's moment, μB": 0.0, "relaxation volume, Å³": -15.4, "atoms around the guest (x y z from it, Å)": "Zr 0.00 2.80 0.00; Zr 0.01 -1.31 2.61; Zr 0.01 -1.31 -2.61; Zr 0.00 -2.97 0.00; Zr -1.60 1.57 -2.46; Zr -1.60 1.57 2.46; Zr 1.61 1.57 -2.46; Zr 1.61 1.57 2.46"}, "path": {"about": "Energies here are r²SCAN's with the quicker settings, over form A, which is the lowest with the final ones. These hops can be repeated without end, and each round advances the guest by 2.81 Å along [2 1 0] on average.", "forms": {"A": {"energy, eV": 0.0, "form": "The guest is on a site of Zr, 0.05 Å from its centre. Empty site: Zr (3.2 Å from the guest)."}, "B": {"energy, eV": 0.08, "form": "The guest is on a site of Zr, 0.08 Å from its centre. Empty site: Zr (3.3 Å from the guest)."}}, "hops": [{"from": "A", "to": "B", "in which": "an atom of Zr moves 2.91 Å", "top, eV": 0.6}, {"from": "B", "to": "B", "in which": "the guest moves 3.39 Å", "top, eV": 0.96}, {"from": "B", "to": "B", "in which": "an atom of Zr moves 2.82 Å", "top, eV": 0.37}, {"from": "B", "to": "A", "in which": "an atom of Zr moves 2.91 Å", "top, eV": 0.6}]}, "run_times": ["r²SCAN relaxation of the perfect supercell, in our DFT code (96 atoms): 91 s on 16 vCPUs (AMD EPYC).", "r²SCAN single points at the full cutoff, on the fine mesh with a search for lower electronic states, and on the coarse mesh, in our DFT code, 2 runs (95 to 96 atoms): 557 to 639 s each on 16 vCPUs (AMD EPYC).", "single points in PBEsol, RPBE, optB86b-vdW, in our DFT code, 2 runs (95 to 96 atoms): 147 to 154 s each on 8 vCPUs (AMD EPYC).", "relaxations of a reference crystal or molecule in each functional, in our DFT code, 4 runs (2 to 8 atoms): 6 to 217 s each on 8 vCPUs (AMD EPYC, Intel Xeon).", "a search for forms and paths with the learned potential PET-MAD-S 1.6, which only proposes structures (95 atoms): 370 s on 8 vCPUs (AMD EPYC).", "a stretch of the search for the lowest path, which is many r²SCAN relaxations and elastic bands, in our DFT code (95 atoms): 98 s on one H100.", "r²SCAN single points at the full cutoff, on the fine mesh with a search for lower electronic states, and on the coarse mesh, in our DFT code, 5 runs (95 to 96 atoms): 33 to 53 s each on one H100.", "single points in PBEsol, RPBE, optB86b-vdW, in our DFT code, 2 runs (95 to 96 atoms): 10 to 36 s each on one H100.", "a search for single sites' forms with the learned potential PET-MAD-S 1.6, which only proposes structures, 2 runs (95 to 96 atoms): 54 to 129 s each on 4 vCPUs (AMD EPYC).", "r²SCAN relaxations of one site, in our DFT code, 2 runs (95 to 96 atoms): 86 to 140 s each on 8 vCPUs (AMD EPYC, AMD EPYC 9755)."]}